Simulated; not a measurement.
{"reaction": "Nb(OMe)5 + NH3 → Nb(NH2)(OMe)4 + MeOH", "what": "Exchange of OMe in pentamethoxoniobium with NH3, in the gas", "ligands": {"OMe": "methoxo", "NH2": "amido"}, "about": "Each species is calculated as one uncharged molecule in vacuum, in its lowest form found, whatever its form in a real solid, liquid or vapour. Molecules are chosen to fill series, and some have never been made.", "series": ["Exchange of X in NbX5 with NH3, in the gas"], "method": {"program": "The DFT code, in Gaussian basis sets, with all electrons and scalar relativity (X2C).", "structures": "Shapes, conformers and spins were searched with the learned potential OrbMol-v2. The lowest few of each spin were then relaxed in PBE0-D3(BJ), which also gave the harmonic vibrations. That used x2c-TZVPPall on C and H, and the energies' basis on other atoms.", "energies": "Single points on those structures, each with a search for lower electronic states, in x2c-TZVPPall (quadruple zeta from K on) with added diffuse functions, and with no counterpoise correction. Open shells are unrestricted, and so is a singlet where that lowers it. Each species has the spin that is lowest in ωB97M-V, which is the main method. ωB97M(2) is a double hybrid.", "CCSD(T)": "On restricted Hartree–Fock orbitals, in x2c-TZVPPall, plus MP2's change on going to x2c-QZVPPall with added diffuse functions. Hf to Hg instead have cc-pwCVTZ-PP and cc-pwCVQZ-PP, with core potentials. The valence is correlated, with any shells just under it, and the rest is frozen. It isn't extrapolated to a complete basis.", "thermal_terms": "An ideal gas at 1 bar, of rigid rotors with PBE0-D3(BJ)'s unscaled harmonic vibrations. The entropy of modes under about 100 cm⁻¹ is damped by Grimme's formula. Only one conformer counts, so entropies and free energies of floppy molecules are rough. All the methods share these terms, and the spin–orbit shift.", "charges_and_bond_orders": "Intrinsic charges and spin populations come from the DFT code's own form of intrinsic atomic orbitals, and bond orders are Wiberg–Mayer indices in similar orbitals.", "spin_orbit_coupling": "Its shift is that of self-consistent two-component PBE0, in a triple-zeta basis with spin–orbit core potentials on heavy atoms. A light degenerate radical has its first-order lowering instead, and a free F, Cl or Br atom has its hydride's shift plus that lowering (an atom's from the DFT code's built-in PBE atom)."}, "check_against_measurements": "This reaction counts as unchecked, as the check had too few cases like it. On 30 measured exchange enthalpies (nearly all the mean, per ligand, of replacing all of a centre's halides, methyls or hydrides with HF or water), ωB97M-V is off by a mean of 5 kJ/mol (11%), and passes the marks that were set beforehand.", "check_of_the_search": "Of 139 random reactions that were searched again, with 2.5 times the effort and other random starts, 0 of 263 species and 2 of 32 saddles came out over 4 kJ/mol lower. The largest fall in a barrier was 41 kJ/mol (13%). The reaction enthalpies moved by a mean of 0.1 kJ/mol (0.04%). That leaves out 1 whose repeat hadn't ended.", "products_less_reactants": {"enthalpy_at_298_K_kJ_per_mol": {"ωB97M-V": 47.1, "PBE0-D3(BJ)": 44.8, "r²SCAN-D4": 51.2, "ωB97M(2)": 49.5, "CCSD(T)": 47.1}, "agreement": "The 5 values agree on its sign. They span 6 kJ/mol, or 14% of ωB97M-V's.", "its_parts_kJ_per_mol": {"ωB97M-V electronic energy": 47.4, "spin–orbit shift": 0.0, "PBE0-D3(BJ) zero-point energy": 1.9, "heating to 298 K": -2.3}, "PBE0-D3(BJ)_entropy_at_298_K_J_per_mol_K": 14, "ωB97M-V_Gibbs_energy_at_1_bar_kJ_per_mol": {"298 K": 43, "500 K": 40, "700 K": 36}, "D3(BJ)_dispersion's_part_of_PBE0's_value_kJ_per_mol": 2.9}, "barrier": {"path": "One step, in the reactant's spin, in which one molecule of the co-reactant binds to the centre, and passes a hydrogen to the leaving ligand's donor atom. No other mechanism was searched, and one may be faster. Any complex of the two reactants isn't calculated here. Where a Lewis acid meets a base such as NH3 or H2O, the barrier from their complex can be higher by 100 kJ/mol or more.", "search": "It's the lowest found in 48 tries with the learned potential OrbMol-v2, refined in PBE0-D3(BJ). Only the potential's own saddle, which lies close by, was followed downhill to both sides.", "check_against_measurements": "This kind of step is unchecked, as the check had no such case. A check on 9 measured activation energies (of β-hydride elimination from alkyls of B, Al and Ga, and of the decay of SiH4, Si2H6 and GeH4) missed its marks, as only 5 gave a saddle in PBE0. With ωB97M-V added for such saddles, 9 of the same cases give one, and ωB97M-V is off by a mean of 10 kJ/mol (6.3%), and most on Si2H6, whose saddle lies under its products. Its changes between like molecules are 83% off, and too few are clear for a verdict.", "notes": ["In enthalpy the saddle lies below the separate products, so parting those takes more than this barrier."], "from_the_separate_reactants_to_the_saddle_without_tunnelling": {"enthalpy_at_298_K_kJ_per_mol": {"ωB97M-V": 12.4, "PBE0-D3(BJ)": 8.0, "r²SCAN-D4": 5.1, "ωB97M(2)": 13.7, "CCSD(T)": 9.2}, "agreement": "The 5 values agree on its sign. They span 9 kJ/mol, or 69% of ωB97M-V's.", "its_parts_kJ_per_mol": {"ωB97M-V electronic energy": 19.3, "spin–orbit shift": 0.0, "PBE0-D3(BJ) zero-point energy": -1.1, "heating to 298 K": -5.7}, "PBE0-D3(BJ)_entropy_at_298_K_J_per_mol_K": -167, "ωB97M-V_Gibbs_energy_at_1_bar_kJ_per_mol": {"298 K": 62, "500 K": 96, "700 K": 129}, "D3(BJ)_dispersion's_part_of_PBE0's_value_kJ_per_mol": -16.0}, "saddle_in_PBE0-D3(BJ)": {"imaginary_wavenumber_cm⁻¹": 892, "breaking": [{"bond": "N–H", "length_Å": 1.337, "order": 0.41}, {"bond": "Nb–O", "length_Å": 2.264, "order": 0.3}], "forming": [{"bond": "O–H", "length_Å": 1.159, "order": 0.44}, {"bond": "Nb–N", "length_Å": 2.201, "order": 0.52}], "moving_hydrogen's_intrinsic_charge_e": 0.34, "centre's_intrinsic_charge_e": 1.78, "atoms_Å": "Nb 0.000 0.000 0.000; C 2.005 -2.118 1.291; O 1.442 -1.057 0.605; H 2.700 -2.663 0.645; H 1.242 -2.826 1.637; H 2.556 -1.755 2.164; C -0.057 -2.888 -1.497; O -0.852 -1.864 -0.962; H 0.383 -3.514 -0.712; H 0.764 -2.467 -2.085; H -0.657 -3.531 -2.148; C 0.132 0.471 -3.014; O 0.666 0.375 -1.731; H 0.019 -0.521 -3.463; H -0.852 0.951 -2.988; H 0.800 1.064 -3.643; C -3.078 0.357 -0.531; O -1.735 0.678 -0.406; H -3.579 1.090 -1.170; H -3.580 0.368 0.444; H -3.199 -0.636 -0.977; C -0.124 2.760 1.335; O 0.417 1.508 1.049; H 0.498 3.545 0.894; H -1.139 2.845 0.930; H -0.158 2.913 2.418; N -1.157 -1.317 1.331; H -1.147 -1.952 0.155; H -0.672 -1.747 2.105; H -2.064 -1.009 1.652"}}, "rates": {"method": "Transition-state theory for this one path, with no tunnelling or recrossing, for a free precursor molecule in 100 Pa of the co-reactant. It's capped where the step or its reverse would outrun the collisions of hard spheres 5 Å across. Where the two bind by over about 90 kJ/mol, most of the precursor can be held as their complex, and reacts more slowly than this. It's the forward rate alone, in the high-pressure limit, so a small molecule at a reactor's pressure can be far slower, and a surface far faster. The rates aren't checked against measurements, and an error of 10 kJ/mol changes one 8-fold at 300 °C. The methods share their entropies, whose error can be tenfold too, and isn't in the spread.", "200 °C": {"log10_of_the_rate_per_s": {"ωB97M-V": -0.1, "PBE0-D3(BJ)": 0.4, "r²SCAN-D4": 0.7, "ωB97M(2)": -0.3, "CCSD(T)": 0.2}, "spread_across_methods_in_powers_of_ten": 0.9, "in_ωB97M-V": {"set_by": "the saddle", "ΔH_kJ_per_mol": 13, "log10_of_the_prefactor_of_exp(−ΔH/RT)_per_s": 1.3}}, "300 °C": {"log10_of_the_rate_per_s": {"ωB97M-V": 0.2, "PBE0-D3(BJ)": 0.6, "r²SCAN-D4": 0.9, "ωB97M(2)": 0.1, "CCSD(T)": 0.5}, "spread_across_methods_in_powers_of_ten": 0.8, "in_ωB97M-V": {"set_by": "the saddle", "ΔH_kJ_per_mol": 14, "log10_of_the_prefactor_of_exp(−ΔH/RT)_per_s": 1.4}}, "400 °C": {"log10_of_the_rate_per_s": {"ωB97M-V": 0.5, "PBE0-D3(BJ)": 0.8, "r²SCAN-D4": 1.0, "ωB97M(2)": 0.4, "CCSD(T)": 0.7}, "spread_across_methods_in_powers_of_ten": 0.7, "in_ωB97M-V": {"set_by": "the saddle", "ΔH_kJ_per_mol": 14, "log10_of_the_prefactor_of_exp(−ΔH/RT)_per_s": 1.6}}}, "species": [{"species": "Nb(OMe)5", "name": "pentamethoxoniobium", "formula": "C5H15NbO5", "spin": "singlet", "starts_relaxed": {"by the learned potential": 40, "by DFT, until clearly higher": 1}, "in_PBE0-D3(BJ)": {"bonds_to_the_centre": [{"ligand": "OMe", "count": 1, "distances_Å": {"Nb–O": 1.897}, "bond_order": 0.93, "relaxed_force_constant_N_per_m": 337, "ligand's_intrinsic_charge_e": -0.34}, {"ligand": "OMe", "count": 3, "distances_Å": {"Nb–O": 1.914}, "bond_order": 0.88, "relaxed_force_constant_N_per_m": 291, "ligand's_intrinsic_charge_e": -0.38}, {"ligand": "OMe", "count": 1, "distances_Å": {"Nb–O": 1.883}, "bond_order": 0.94, "relaxed_force_constant_N_per_m": 365, "ligand's_intrinsic_charge_e": -0.34}], "angles_degrees": {"O–Nb–O": [85, 87, 89, 90, 93, 97, 118, 119, 122, 170]}, "centre's_charge_e": {"intrinsic": 1.81, "Bader": 2.86}, "dipole_moment_D": 0.94, "highest_filled_level_eV": -7.63, "orbital_gap_eV": 6.63, "zero_point_energy_kJ_per_mol": 549.4, "entropy_at_298_K_J_per_mol_K": 574, "strongest_harmonic_infrared_bands_[cm⁻¹,km/mol]": [[561, 559], [1137, 691], [1165, 514], [1185, 260], [3013, 301]], "atoms_Å": "Nb 0.000 0.000 0.000; C 2.302 -1.460 1.537; O 1.557 -0.976 0.471; H 3.353 -1.547 1.248; H 1.949 -2.448 1.849; H 2.224 -0.775 2.390; C -0.651 -2.983 0.063; O -0.991 -1.636 -0.087; H -0.932 -3.339 1.060; H 0.423 -3.144 -0.076; H -1.192 -3.579 -0.677; C 0.180 1.535 -2.641; O 0.664 0.729 -1.604; H 0.183 0.973 -3.578; H -0.840 1.869 -2.428; H 0.825 2.410 -2.758; C -3.062 0.629 -0.008; O -1.704 0.841 -0.207; H -3.640 1.121 -0.795; H -3.386 1.032 0.957; H -3.278 -0.446 -0.029; C -0.436 1.989 2.286; O 0.249 0.963 1.632; H 0.243 2.826 2.473; H -1.279 2.350 1.689; H -0.812 1.632 3.250"}}, {"species": "NH3", "name": "ammonia", "formula": "H3N", "smiles": "N", "spin": "singlet"}, {"species": "Nb(NH2)(OMe)4", "name": "amidotetramethoxoniobium", "formula": "C4H14NNbO4", "spin": "singlet", "starts_relaxed": {"by the learned potential": 48, "by DFT, until clearly higher": 3}, "in_PBE0-D3(BJ)": {"bonds_to_the_centre": [{"ligand": "NH2", "count": 1, "distances_Å": {"Nb–N": 1.997}, "bond_order": 0.96, "relaxed_force_constant_N_per_m": 311, "ligand's_intrinsic_charge_e": -0.35}, {"ligand": "OMe", "count": 4, "distances_Å": {"Nb–O": 1.897}, "bond_order": 0.93, "relaxed_force_constant_N_per_m": 333, "ligand's_intrinsic_charge_e": -0.34}], "angles_degrees": {"N–Nb–O": [83, 122], "O–Nb–O": [92, 95, 116, 167]}, "centre's_charge_e": {"intrinsic": 1.76, "Bader": 2.82}, "dipole_moment_D": 1.6, "highest_filled_level_eV": -7.1, "orbital_gap_eV": 6.3, "zero_point_energy_kJ_per_mol": 506.8, "entropy_at_298_K_J_per_mol_K": 541, "strongest_harmonic_infrared_bands_[cm⁻¹,km/mol]": [[540, 251], [585, 210], [1146, 436], [1182, 208], [1197, 641]], "atoms_Å": "Nb 0.000 0.000 0.000; N -1.398 -0.680 1.253; H -1.292 -1.487 1.848; H -2.307 -0.263 1.379; C 1.242 -2.334 1.757; O 1.058 -1.362 0.791; H 2.282 -2.331 2.098; H 0.605 -2.150 2.632; H 1.011 -3.330 1.363; C -2.681 1.633 -0.471; O -1.365 1.213 -0.516; H -3.000 1.971 -1.462; H -3.349 0.817 -0.168; H -2.806 2.463 0.233; C 0.788 -1.893 -2.278; O 0.235 -0.733 -1.733; H -0.004 -2.567 -2.618; H 1.413 -1.633 -3.137; H 1.404 -2.417 -1.540; C 1.083 2.803 0.600; O 1.169 1.415 0.475; H 1.076 3.089 1.657; H 1.950 3.269 0.122; H 0.173 3.184 0.126"}}, {"species": "MeOH", "name": "methanol", "formula": "CH4O", "smiles": "CO", "spin": "singlet"}], "run_times": ["search over shapes, conformers and spins, with the learned potential OrbMol-v2, 4 runs (4 to 26 atoms): 11 to 284 s each on 4 vCPUs (AMD EPYC).", "PBE0-D3(BJ) relaxations and vibrations, in the DFT code (26 atoms): 271 s on 16 vCPUs (AMD EPYC).", "single points in four functionals, with PBE0's charges and bond orders, in the DFT code, 2 runs (26 to 30 atoms): 135 to 269 s each on 16 vCPUs (AMD EPYC).", "PBE0-D3(BJ) relaxations and vibrations, in the DFT code, 2 runs (4 to 6 atoms): 7 to 16 s each on 4 vCPUs (AMD EPYC).", "single points in four functionals, with PBE0's charges and bond orders, in the DFT code, 2 runs (4 to 6 atoms): 15 to 20 s each on 4 vCPUs (AMD EPYC).", "PBE0-D3(BJ) relaxations and vibrations, in the DFT code (24 atoms): 1,108 s on 8 vCPUs (AMD EPYC).", "single points in four functionals, with PBE0's charges and bond orders, in the DFT code (24 atoms): 256 s on 8 vCPUs (AMD EPYC).", "PBE0 single points without and with spin–orbit coupling, in the DFT code, 3 runs (24 to 30 atoms): 25 to 52 s each on 8 vCPUs (AMD EPYC).", "CCSD(T) in a triple-zeta basis, and MP2 in a quadruple-zeta one, in the DFT code, 3 runs (24 to 30 atoms): 38 to 71 s each on one H200.", "PBE0 single points without and with spin–orbit coupling, in the DFT code, 2 runs (4 to 6 atoms): 3 to 7 s each on 4 vCPUs (AMD EPYC).", "CCSD(T) in a triple-zeta basis, and MP2 in a quadruple-zeta one, in the DFT code, 2 runs (4 to 6 atoms): 3 to 5 s each on 4 vCPUs (AMD EPYC).", "search for the saddle point, with the learned potential OrbMol-v2 (30 atoms): 1,271 s on 4 vCPUs (AMD EPYC).", "PBE0-D3(BJ) saddle search and vibrations, in the DFT code (30 atoms): 352 s on 16 vCPUs (AMD EPYC)."]}